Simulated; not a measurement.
{"material": "amorphous P₁₄Se₈₆", "family": "selector and phase-change alloys", "design": {"base": "Se", "second": "P", "second_percent": 14, "third": null, "third_percent": 0, "fourth": null, "fourth_percent": 0}, "nominal_atomic_percent": {"P": 14.0, "Se": 86.0}, "method": "One cell of this glass, which learned potentials quenched from the melt and DFT then relaxed. One cell's values scatter about the glass's. The melts were cooled under a load, which was chosen to bring six trial glasses near their measured densities. So fast a quench leaves more disorder than a real glass has, and the composition may really crystallise or unmix. VASP then calculated the cells in r²SCAN+rVV10 at one k-point, without spin. A cell counts as relaxed if no force is over 0.15 eV/Å. A learned potential proposes how the ions follow a strain or a field, and directions in which it slides are pinned. That can leave one cell's modulus a fifth too high. The moduli are Voigt's averages, an upper bound. Neighbours are counted within 0.4 Å of the sum of their covalent radii but not across four-membered rings, and their means are over the atoms. The mean bond length averages each kind of bond's median. The formation energy is from the elements' crystals and molecules, whose runs had their own cutoff and k-meshes, with no correction. The electrons' responses are plain r²SCAN's. The spectrum is of independent electrons on a finer mesh, with the empty bands raised by HSE06's shift. Tauc's line is fitted where α is 100,000 to 400,000 per cm. The index is at 1550 nm, from that spectrum alone. The index leaves out the defects' absorption, below the Tauc gap or under 0.25 eV in r²SCAN. A nearly gapless cell's index can be a fifth from the others'.", "check_against_measurements": {"summary": "Against measurements on chalcogenide films and glasses, this method's mean error, and its root-mean-square error in a change, were: density 3% low and 4% (32 cases, and 1 with no value); Young's modulus 14% low and 20% (32 cases); index 7% high and 11% (18 cases); dielectric constant κ 4% high and 24% (8 cases, and 2 with no value); Tauc gap 22% low and 29% (27 cases). Over amorphous materials of all sorts, they were 1% high and 2% for 50 bond lengths, and 1% high and 13% for 53 coordination numbers. Between like materials the Tauc gap did no better than predicting no change. There were too few cases to judge dielectric constant κ. No formation energy or thermal conductivity was compared.", "properties": {"density": {"bar": "met", "least_change_taken_as_resolved": "10%"}, "Young's modulus": {"bar": "missed, with an error in a change of 20%, against a bar of 13% and 44% for predicting no change", "least_change_taken_as_resolved": "22%"}, "refractive index": {"bar": "missed, with an error in a change of 11%, against a bar of 3.5% and 22% for predicting no change", "least_change_taken_as_resolved": "13%"}, "mean bond length": {"bar": "missed, with an error in a change of 2.7% among films, against a bar of 2% and 22% for predicting no change", "least_change_taken_as_resolved": "4%"}, "mean coordination number": {"bar": "missed, with an error in a change of 13% (15% among films), against a bar of 10% and 69% for predicting no change", "least_change_taken_as_resolved": "17%"}}, "failed": {"Tauc gap, between like materials": "an error in a change of 29%, against a bar of 9% and 24% for predicting no change"}}, "atoms_in_the_cell": {"P": 14, "Se": 86}, "density_g_per_cm3": 4.028, "youngs_modulus_gpa": 12.915, "mean_coordination": 2.14, "mean_bond_length_angstrom": 2.327, "formation_energy_ev_per_atom": 0.063, "bulk_modulus_gpa": 10.983, "shear_modulus_gpa": 4.952, "failures": [], "structure_from_the_learned_potential": {"cubic_cell_side_angstrom": 14.466, "positions_angstrom": {"P": [[5.65, 10.387, 0.437], [3.874, 11.69, 8.57], [5.496, 6.61, 4.711], [7.758, 14.288, 10.929], [2.976, 8.649, 3.811], [13.047, 1.749, 10.314], [3.728, 5.843, 5.897], [1.464, 2.26, 8.594], [3.084, 5.888, 9.2], [8.638, 7.019, 10.28], [11.953, 2.858, 3.404], [12.418, 3.746, 12.68], [1.546, 10.804, 10.942], [11.381, 13.344, 6.555]], "Se": [[1.153, 3.372, 13.21], [0.004, 8.515, 13.966], [7.081, 0.005, 6.68], [12.311, 5.757, 13.579], [11.208, 12.154, 1.977], [7.347, 8.559, 9.674], [6.703, 14.353, 12.748], [12.95, 13.917, 8.108], [10.985, 1.169, 2.287], [8.928, 9.094, 0.629], [8.26, 5.109, 9.064], [13.062, 7.033, 5.336], [6.182, 2.902, 0.639], [4.136, 12.551, 6.496], [4.013, 0.427, 6.703], [1.334, 5.765, 8.052], [3.765, 9.248, 0.545], [14.268, 8.872, 4.346], [10.239, 3.112, 12.726], [3.625, 0.977, 0.013], [10.112, 12.247, 8.123], [0.682, 0.939, 10.311], [2.821, 3.144, 3.715], [2.402, 3.061, 0.613], [1.761, 12.252, 9.146], [2.729, 6.749, 12.704], [10.36, 0.778, 13.11], [8.545, 1.482, 7.85], [0.424, 11.887, 3.147], [13.701, 7.247, 12.142], [7.149, 12.545, 9.624], [13.769, 2.069, 4.567], [9.787, 8.623, 4.188], [4.19, 12.744, 2.907], [5.582, 6.023, 2.502], [3.283, 7.72, 10.594], [7.431, 6.009, 5.67], [10.408, 4.257, 8.608], [7.291, 1.757, 9.795], [7.158, 9.743, 2.052], [2.003, 13.577, 2.701], [4.433, 9.682, 8.281], [0.981, 12.493, 14.059], [7.412, 0.796, 4.478], [4.832, 12.894, 10.21], [3.668, 2.379, 9.23], [11.712, 11.42, 14.25], [8.447, 6.398, 12.481], [13.598, 2.139, 13.69], [4.627, 7.189, 13.964], [11.114, 9.546, 10.819], [10.876, 7.277, 10.088], [6.723, 3.056, 12.8], [1.659, 0.886, 6.776], [12.365, 4.484, 2.134], [12.717, 10.176, 9.272], [12.628, 1.807, 8.057], [4.976, 5.929, 7.965], [8.534, 8.092, 6.117], [8.836, 10.843, 13.551], [4.122, 3.595, 5.642], [8.032, 3.383, 1.97], [3.357, 4.166, 10.721], [6.347, 5.343, 12.254], [7.92, 5.745, 2.051], [5.115, 12.571, 0.708], [12.68, 13.848, 2.572], [1.688, 8.92, 5.709], [7.424, 13.087, 3.585], [10.226, 3.05, 4.921], [14.402, 12.0, 12.035], [2.773, 6.495, 3.262], [5.092, 8.797, 4.869], [13.343, 4.029, 10.642], [2.275, 14.347, 13.041], [0.32, 9.123, 9.956], [0.723, 3.987, 4.259], [8.644, 11.036, 6.66], [6.533, 10.219, 12.874], [12.586, 11.447, 5.913], [9.213, 11.914, 4.527], [10.796, 4.889, 6.361], [12.509, 9.244, 0.52], [10.064, 14.111, 11.073], [0.177, 12.431, 5.476], [11.345, 6.858, 3.769]]}}, "structure_relaxed_by_dft": {"cubic_cell_side_angstrom": 14.388, "positions_angstrom": {"P": [[5.398, 9.753, 0.081], [4.098, 11.569, 8.448], [5.424, 6.689, 4.7], [7.741, 14.257, 11.025], [2.648, 8.56, 3.818], [13.09, 1.663, 10.325], [3.536, 6.026, 5.728], [1.621, 2.141, 8.686], [3.18, 5.696, 9.307], [8.984, 6.881, 9.919], [11.847, 2.767, 3.698], [12.541, 3.536, 12.768], [1.845, 10.741, 10.82], [11.221, 13.217, 6.685]], "Se": [[1.386, 2.955, 13.06], [13.997, 8.679, 13.736], [7.321, 0.261, 6.444], [12.684, 5.339, 14.049], [9.873, 12.547, 1.816], [7.738, 8.514, 9.604], [6.731, 14.379, 12.849], [12.916, 13.695, 8.146], [10.91, 1.605, 1.986], [8.759, 8.654, 0.067], [8.356, 5.106, 8.68], [12.418, 7.662, 5.8], [6.549, 2.958, 0.713], [4.312, 12.441, 6.367], [4.14, 0.37, 6.673], [1.294, 5.676, 8.361], [3.482, 8.73, 0.8], [13.949, 8.946, 4.465], [10.326, 2.948, 12.685], [3.751, 0.834, 0.421], [10.11, 11.819, 8.134], [0.788, 0.791, 10.366], [2.923, 2.932, 3.836], [2.561, 3.101, 0.576], [1.99, 12.18, 9.021], [2.135, 6.76, 12.475], [10.387, 0.627, 13.129], [8.661, 1.399, 7.966], [0.193, 11.782, 3.037], [12.708, 7.223, 12.452], [7.242, 12.478, 9.76], [13.68, 1.695, 4.453], [9.533, 9.39, 4.106], [3.991, 12.0, 2.751], [5.443, 5.897, 2.506], [3.553, 7.468, 10.714], [7.254, 6.273, 5.658], [10.503, 4.067, 8.73], [7.322, 1.795, 9.874], [7.152, 9.421, 1.596], [1.968, 13.205, 2.465], [4.663, 9.567, 8.293], [1.037, 12.506, 13.845], [7.237, 1.684, 4.451], [4.894, 12.88, 10.081], [3.818, 2.213, 9.338], [11.356, 11.365, 13.507], [9.187, 6.159, 12.086], [13.66, 1.863, 13.723], [3.635, 6.587, 14.27], [11.601, 9.252, 10.418], [11.247, 7.039, 9.519], [6.964, 3.298, 12.779], [1.808, 0.861, 6.811], [12.208, 4.742, 3.06], [13.229, 9.941, 8.883], [12.782, 1.697, 8.05], [4.978, 5.782, 8.05], [8.254, 9.12, 6.11], [9.221, 10.296, 12.91], [3.913, 3.785, 5.837], [8.319, 3.755, 1.976], [3.492, 3.972, 10.863], [6.917, 5.66, 12.479], [7.732, 6.075, 2.098], [4.86, 11.911, 0.543], [11.773, 13.805, 2.374], [1.512, 8.978, 5.79], [6.725, 14.141, 3.255], [10.253, 2.744, 5.304], [0.132, 11.958, 11.762], [2.524, 6.292, 3.532], [4.857, 8.9, 4.514], [13.463, 3.954, 10.732], [2.733, 14.195, 13.093], [0.829, 8.975, 9.78], [0.718, 3.653, 3.936], [8.168, 11.325, 6.854], [5.889, 9.584, 12.449], [12.37, 11.435, 5.724], [8.5, 12.652, 3.724], [11.333, 4.503, 6.592], [12.389, 9.902, 0.591], [10.061, 13.984, 11.062], [14.37, 12.587, 5.282], [10.801, 7.409, 4.145]]}}, "run_times": ["melt and quench on a learned NEP in LAMMPS, and an anneal on PET-MAD-S 1.6, 6 runs (100 atoms): 734 to 847 s each on 4 vCPUs (AMD EPYC, Intel Xeon).", "r²SCAN+rVV10 relaxation in VASP, 6 runs (100 atoms): 863 to 2,503 s each on 16 vCPUs (AMD EPYC, Intel Xeon).", "r²SCAN response to a field in VASP, 3 runs (100 atoms): 1,433 to 3,371 s each on 16 vCPUs (AMD EPYC, Intel Xeon).", "r²SCAN+rVV10 force constants in VASP, 3 runs (100 atoms): 424 to 480 s each on 16 vCPUs (AMD EPYC, Intel Xeon).", "r²SCAN+rVV10 elastic constants in VASP, 5 runs (100 atoms): 728 to 1,172 s each on 16 vCPUs (AMD EPYC).", "HSE06 levels in VASP, 4 runs (100 atoms): 138 to 292 s each on 16 vCPUs (AMD EPYC, Intel Xeon).", "r²SCAN optical spectrum in VASP, 4 runs (100 atoms): 401 to 782 s each on 16 vCPUs (AMD EPYC, Intel Xeon).", "r²SCAN response to a field in VASP, with no result: 135 s on 16 vCPUs (AMD EPYC).", "r²SCAN+rVV10 elastic constants in VASP, with no result: 246 s on 16 vCPUs (AMD EPYC)."]}